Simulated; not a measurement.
{"formula": "LaTaO4", "space_group": "P2_1/c", "property": "point defect", "of": {"defect": "O vacancy", "site": ["O", "4e", 0.1649, -0.01, 0.1368]}, "method": {"name": "HSE06 supercell at one k-point, with the atoms held where r²SCAN left them after a search in PBEsol, and corrected for its size", "program": "VASP 6.6.1, with our DFT code for the band gap and the permittivities, and pydefect 0.10.1 for the correction", "known_error": "Seven anion vacancies' levels were 0.5 eV from measured ones on average."}, "notes": ["In such a compound of Ta, HSE06's gap may be too wide as well as too narrow, and the levels' depths err with it.", "The remaining notes are on the crystal's structure and ground state.", "In a wide-gap oxide of Ti, V, Nb, Ta, Mo or W, the gap in r²SCAN is typically 0 to 15% below the measured edge of absorption, by our tests."], "caution": "Some of these results are doubtful; see the notes after them.", "values": {"host_band_gap_eV": 5.03, "stable_charges": [2, 1, 0], "further_charges_may_be_stable": true, "transition_levels": [{"charges": "+2/+1", "above_valence_band_eV": 4.06, "below_conduction_band_eV": 0.96}, {"charges": "+1/0", "above_valence_band_eV": 4.3, "below_conduction_band_eV": 0.72}]}, "structure": {"cell": {"a": 7.67, "b": 5.576, "c": 7.822, "beta": 101.4}, "sites": [["La", "4e", 0.1552, 0.2275, 0.4027], ["Ta", "4e", 0.3329, 0.7344, 0.197], ["O", "4e", 0.1183, 0.5171, 0.1686], ["O", "4e", 0.1649, -0.01, 0.1368], ["O", "4e", 0.332, 0.6662, 0.9479], ["O", "4e", 0.4474, 0.083, 0.7894]], "relaxed_in": "r²SCAN", "starting_structure": "a measured one from the Crystallography Open Database"}, "ground_state": {"method": "r²SCAN", "program": "our DFT code", "energy_above_hull_meV_per_atom": 0, "magnetic_order": "none"}, "notes_on_the_results": {"notes": ["Charges from +2 to 0 were calculated, in a supercell of 48 atoms whose images lie 9.5 Å apart. There, at one mean-value k-point, away from Γ, VASP relaxed seven defect structures with PBEsol, and then, with r²SCAN, the best at each charge that the defect held. A relaxation stops, often at its first step in the second functional, once it is predicted to gain under 4 meV more in the first or 8 meV in the second, and that gain is counted. One that runs out of steps may have up to 50 meV left. The size correction (after Kumagai and Oba) uses a static permittivity of 28 to 120 by axis. Of three sites it is on the one that is lowest at a charge of +2, by 0.11 and 0.40 eV in PBEsol. Its other charges were started only there, and on another site its levels may differ. Of the four sites that O has, only three were calculated.", "VASP then ran HSE06 on three of the defect's structures and on the perfect cell, with the atoms held. Those are the states that were stable in r²SCAN or might become so, and the hybrid hasn't tested any other charge. The valence-band top is the perfect cell's highest level, moved by r²SCAN's step from its k-point to the true top, and the gap of 5.0 eV is HSE06's by our DFT code. These values leave out spin–orbit coupling, which narrows the ground state's gap by 0.05 eV.", "As the Fermi level rises through the gap, the defect's charge goes from +2 to +1, then 0. (+2/+1) lies 4.06 eV above the valence-band top and 0.96 eV below the conduction-band bottom. (+1/0) lies 4.30 eV above the valence-band top and 0.72 eV below the conduction-band bottom. No negative state was found to be stable in the gap.", "Counting from the valence-band top, the study from r²SCAN's energies, in the same gap, has (+2/+1) at 3.97 eV; (+1/0) at 4.30 eV.", "At a charge of +2, its nearest Ta (at first 1.92 Å away) moves about 0.3 Å outwards. At a charge of +1, with one unpaired electron and 50% of the atoms' spin on one Ta, its nearest Ta (at first 1.92 Å away) moves about 0.15 Å outwards. At a charge of 0, its nearest Ta (at first 1.92 Å away) moves about 0.05 Å outwards.", "No run was made at a negative charge, since the search stops where PBEsol shows no level of the defect's own for more electrons, so such a state isn't ruled out."]}, "run_times": {"this_property": ["Our DFT code, r²SCAN single point (24 atoms, 32 k-points): 9 s on 4 vCPUs (AMD EPYC 9R45).", "Our DFT code, HSE06 single point with band energies (24 atoms, 18 k-points, bands at 5 k-points): 2.4 min on 16 vCPUs (AMD EPYC).", "Our DFT code, r²SCAN single point with band energies (24 atoms, 54 k-points, bands at 4 k-points): 18 s on 4 vCPUs (Intel Xeon Platinum 8488C).", "Our DFT code, r²SCAN DFPT Γ-point phonons, permittivity and Born charges with their ground state (24 atoms, 32 k-points, further k-points of its own for the field's response): 7.3 min on 4 vCPUs (Intel Xeon Platinum 8488C).", "Our DFT code, r²SCAN DFPT Γ-point phonons with their ground state (24 atoms, 120 k-points): 90 s on 16 vCPUs (AMD EPYC).", "pydefect, finite-size charge corrections, 10 runs: 2 to 4 s each on 4 vCPUs (AMD EPYC), summing to 27 s.", "Its runs, timed or not, include those on the perfect crystal, and the semilocal search for the defect's structures."]}}